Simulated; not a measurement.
{"formula": "Hf6Rh7Al16", "space_group": "Fm-3m", "property": "pair of antisites", "of": {"defect": "Al and Rh on each other's sites", "charge": 0}, "method": {"name": "r²SCAN supercell, relaxed in a fixed cell", "program": "dft", "known_error": "It wasn't checked against measurement; in our tests larger cells changed it by up to 0.52 eV, and may change it by more where the two atoms aren't neighbours or leave their sites."}, "notes": ["Two nearby atoms of unlike elements, from among Al, Hf and Rh, were exchanged in a supercell of 58 atoms that repeats every 8.6 Å, and all atoms were relaxed in the fixed cell.", "An element's sites are numbered in the order in which the structure lists them.", "The values leave out spin–orbit coupling."], "values": {"energy_to_exchange_two_nearby_atoms_eV": 1.52}, "structure": {"cell": {"a": 12.216}, "sites": [["Hf", "24e", 0.3137, 0, 0], ["Rh", "4a", 0, 0, 0], ["Rh", "24d", 0, 0.25, 0.25], ["Al", "32f", 0.1195, 0.1195, 0.1195], ["Al", "32f", 0.3369, 0.3369, 0.3369]], "relaxed_in": "r²SCAN", "starting_structure": "a calculated one from the Materials Project"}, "ground_state": {"method": "r²SCAN", "program": "dft", "energy_above_hull_meV_per_atom": 0, "magnetic_order": "none"}, "notes_on_the_results": {"notes": ["The cheapest pair is Al2–Rh2 (2.49 Å), whose exchange takes 1.52 eV.", "The mean distance to the atoms that were nearest to each site goes from 2.63 to 2.62 Å with Rh on Al2's site (4 Al and 2 Rh, which end at 2.37 to 2.75 Å) and from 2.59 to 2.65 Å with Al on Rh2's site (7 Al and 1 Rh, which end at 2.37 to 2.80 Å).", "A learned potential (PET-OMat) gave DFT its first guesses, and found no other low minimum by pushing the atoms around this pair, leaving aside any in which it goes back. Also relaxed: Al1–Rh2 (2.69 Å), at the same energy; Al1–Hf (3.14 Å), 0.09 eV higher; Al1–Rh1 (2.53 Å), 0.66 eV higher. Part of that comparison is only on the relaxation's coarser k-points. Further pairs were relaxed only with that potential, which puts Al2–Rh1 (4.99 Å), Hf–Rh2 (3.15 Å) and Hf–Rh1 (3.83 Å) higher, though it can misrank them, but can't rule out Al2–Hf (2.83 Å)."]}, "run_times": {"this_property": ["The learned potential PET-OMat, relaxations of a supercell with an antisite pair (58 atoms, 8 defect positions): 42 s on 16 vCPUs (AMD EPYC).", "r²SCAN relaxation in a fixed cell, 5 runs (58 atoms, 25 k-points): from 66 s (7 steps) to 3.2 min (9 steps) on 16 vCPUs (Intel Xeon), summing to 11 min.", "r²SCAN single point, 12 runs (58 atoms): from 79 s (25 k-points, spin-polarised) to 10 min (200 k-points) on 16 vCPUs, summing to 55 min.", "r²SCAN single point, 2 runs (29 atoms): 12 s (50 k-points) and 46 s (400 k-points) on 4 vCPUs (Intel Xeon 6975P-C).", "Together these used 18 vCPU-hours.", "Its runs, timed or not, include those on the perfect crystal."]}}